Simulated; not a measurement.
{"material": "In(101) on WC-ended W₂C(110) (ζ-Fe₂N structure)", "family": "metal films on conducting carbides and nitrides", "design": {"metal": "In(101)", "substrate": "W2C(110):WC"}, "interface": "In(101) on WC-ended W₂C(110) (ζ-Fe₂N structure)", "metal_structure": "body-centred tetragonal", "model": "A clean film on a clean face, at 0 K. It is strained to a common cell with at least six of its atoms to a layer, and never to a smaller one or a multiple of that, even where the two lattices match, so it usually meets the face at many different sites. The work of adhesion is the work to part them, or twice the metal's surface energy if that is less. The contact angle follows from it by the Young–Dupré equation.", "method": "r²SCAN+rVV10 with PAW at 450 eV, in the DFT code. The learned potential PET-MAD searched for the face's reconstruction and the film's placing, and DFT relaxed the lowest that it found, with the ceramic's lower half held and the film's outer layers rigid. There is no dipole correction. Each material's crystal and surface energy, and an insulator's band edges, were calculated once beforehand, and aren't among this design's timed runs.", "check_against_measurements": {"summary": "The work of adhesion was compared with published wetting, mostly read at second hand (Samsonov 1980, Xiao 1996, Nicholas 1998, Frage 2002, and others). Nearly all is of liquid drops, whose works were divided by 0.78, the median ratio of the liquids' measured tensions to the calculated surface energies. Only six pairs on these crystals were scored, too few for a verdict. Changes between Ag, Cu, Co and Ni on TiN were 0.89 J/m² off, against 1.68 for predicting none. The one change of substrate was 2.7 J/m² off, against a single doubtful angle for Co on ZrN, so the least change is supported only for a change of metal. On TiN and TiC, Ag, Cu, Co and Sn came out 0.5 to 1.2 J/m² too high. Pairs that reacted in the laboratory or were disputed were left out, though some are allowed here, such as Co on TiC. The angle was not scored, and the height is unchecked. Those six are all on the rock salt structure. Two that were found later, Cu on Mo₂C and Ag on Ti₂SnC, were missed by 0.1 and 0.2 J/m². The second was calculated to wet fully, so its value is just twice silver's surface energy. The other structures are unchecked, as are films of Sb, Bi and compounds.", "properties": {"work of adhesion": {"bar": "missed, with an error in a change of 1.30 J/m² where at most 0.45 was allowed, on 4 independent changes where 8 were needed", "least_change_taken_as_resolved": "1.5 J/m²"}}}, "known_limit": "The work to part is the strained film's, while the metal's surface energy is the unstrained one. The contact angle, the cap on the work of adhesion and any interface energy therefore mix the two, and may be biased where the strain changes the film's area by over 5%, as it does in this cell. The size of that bias wasn't calculated.", "warnings": ["This face's ending names its highest atoms, or an ionic crystal's highest cation, which needn't make up its whole outer plane.", "To fit the cell, the film is strained by over 7% in one direction, far more than a thick film would hold. The work to part is that strained film's, while the metal's surface energy, which sets the contact angle and caps the work of adhesion, is the unstrained one."], "caution": "Some of these results are doubtful; see the notes after them.", "work_of_adhesion_J_per_m2": 1.03, "work_to_part_J_per_m2": 2.46, "work_to_part_before_sides_relax_J_per_m2": 2.97, "work_to_part_by_PET_MAD_J_per_m2": 2.1, "given_back_as_sides_relax_J_per_m2": {"film": 0.26, "ceramic": 0.24}, "contact_angle_degrees": 0, "metal_surface_energy_J_per_m2": 0.52, "ceramic_surface_energy_mean_of_both_faces_J_per_m2": 3.34, "first_layer_above_highest_ceramic_atom_angstrom": 1.9, "first_layer_to_nearest_ceramic_atom": {"In–W": {"least_angstrom": 2.91, "mean_angstrom": 2.98, "film_atoms": 9, "film_atoms_near_the_least": 9, "near_means_within_angstrom": 0.35}, "In–C": {"least_angstrom": 2.38, "mean_angstrom": 2.72, "film_atoms": 9, "film_atoms_near_the_least": 6, "near_means_within_angstrom": 0.35}}, "in_the_top_angstrom_of_a_cell_of_the_bare_face": "2 C and 2 W", "area_angstrom2": 79.8, "film_principal_strains": [0.0362, -0.0994], "angle_as_laid_between_film_shortest_in_plane_bond_and_face_shortest_repeat_degrees": 55.9, "k_mesh": [3, 3, 1], "crystals": ["W₂C is indexed in Pbcn, with a = 4.710 Å, b = 6.064 Å, c = 5.195 Å, as DFT relaxed it. It started from the Materials Project's entry mp-2034, which PET-MAD relaxed first."], "structure_relaxed_by_PET_MAD": {"cell_angstrom": [[-7.679, 5.195, 0.0], [-7.679, -5.195, 0.0], [0.0, 0.0, 32.127]], "elements": ["W", "W", "W", "W", "C", "C", "C", "C", "C", "C", "C", "C", "W", "W", "W", "W", "W", "W", "W", "W", "W", "W", "W", "W", "W", "W", "W", "W", "C", "C", "C", "C", "C", "C", "C", "C", "W", "W", "W", "W", "W", "W", "W", "W", "W", "W", "W", "W", "W", "W", "W", "W", "C", "C", "C", "C", "C", "C", "C", "C", "W", "W", "W", "W", "W", "W", "W", "W", "W", "W", "W", "W", "In", "In", "In", "In", "In", "In", "In", "In", "In", "In", "In", "In", "In", "In", "In", "In", "In", "In", "In", "In", "In", "In", "In", "In", "In", "In", "In", "In", "In", "In", "In", "In", "In", "In", "In", "In"], "positions_angstrom": [[-4.642, 2.018, 5.8], [-12.321, 2.018, 5.8], [-8.481, -4.616, 5.801], [-8.481, 0.579, 5.801], [-6.541, 1.214, 5.5], [-6.541, -3.981, 5.5], [-2.702, 1.382, 5.501], [-10.38, 1.382, 5.501], [-11.707, -1.305, 6.342], [-4.028, -1.305, 6.342], [-7.867, -1.293, 6.342], [-7.867, 3.902, 6.342], [-13.625, -0.465, 6.638], [-5.946, -0.465, 6.638], [-9.785, -2.133, 6.638], [-9.785, 3.062, 6.638], [-3.294, 0.368, 7.41], [-10.972, 0.368, 7.41], [-7.132, 2.228, 7.411], [-7.132, -2.967, 7.411], [-12.086, -2.178, 8.35], [-4.407, -2.178, 8.35], [-8.247, -0.42, 8.35], [-8.247, 4.775, 8.35], [-5.637, 0.405, 9.237], [-13.316, 0.405, 9.237], [-9.476, -3.002, 9.237], [-9.476, 2.193, 9.237], [-3.704, 1.272, 9.292], [-11.383, 1.272, 9.292], [-7.544, 1.325, 9.292], [-7.544, -3.87, 9.292], [-8.715, -1.299, 10.202], [-8.715, 3.896, 10.202], [-12.554, -1.299, 10.202], [-4.876, -1.299, 10.202], [-10.644, -0.422, 10.249], [-2.965, -0.422, 10.249], [-6.804, 3.019, 10.249], [-6.804, -2.176, 10.249], [-7.966, -4.781, 11.185], [-7.973, 0.42, 11.184], [-4.128, 2.183, 11.179], [-11.813, 2.177, 11.18], [-9.225, -2.176, 12.059], [-9.233, 3.016, 12.061], [-13.068, -0.421, 12.059], [-5.39, -0.415, 12.053], [-2.706, 0.359, 12.988], [-10.402, 0.351, 12.996], [-6.556, 2.251, 13.001], [-6.553, -2.956, 12.992], [-8.455, -3.919, 13.002], [-8.465, 1.283, 13.003], [-4.62, 1.326, 12.991], [-12.303, 1.313, 13.01], [-12.013, -1.206, 15.743], [-4.33, -1.174, 15.718], [-8.187, -1.416, 15.751], [-8.172, 3.781, 15.782], [-7.648, -0.463, 13.902], [-7.618, 4.73, 13.934], [-11.459, -2.13, 13.924], [-3.787, -2.128, 13.891], [-5.169, 0.471, 14.758], [-12.882, 0.473, 14.793], [-9.026, -3.051, 14.771], [-9.027, 2.127, 14.783], [-6.189, 3.037, 15.693], [-6.168, -2.111, 15.622], [-10.012, -0.459, 15.714], [-2.324, -0.466, 15.644], [-18.038, -0.915, 18.564], [-15.223, -2.171, 18.382], [-15.229, 0.795, 16.908], [-22.635, 0.521, 16.832], [-12.534, -0.509, 18.001], [-21.306, -1.682, 18.534], [-18.918, 1.877, 16.884], [-18.905, -3.159, 16.842], [-24.792, -0.541, 18.625], [-19.72, 1.816, 19.8], [-17.696, -0.113, 21.343], [-17.149, 3.095, 21.156], [-14.828, -1.736, 21.296], [-15.091, 1.113, 19.965], [-22.053, 0.215, 21.024], [-12.182, -0.27, 21.046], [-20.164, -2.358, 21.239], [-17.272, -3.6, 20.87], [-21.113, -0.496, 23.928], [-18.554, -2.228, 23.928], [-18.554, 1.236, 23.928], [-15.994, -3.959, 23.928], [-15.994, -0.496, 23.928], [-23.673, -2.228, 23.928], [-13.434, -2.228, 23.928], [-21.113, -3.959, 23.928], [-18.554, -5.691, 23.928], [-19.324, -0.328, 26.627], [-16.764, -2.06, 26.627], [-16.764, 1.404, 26.627], [-21.884, 1.404, 26.627], [-14.205, -0.328, 26.627], [-21.884, -2.06, 26.627], [-19.324, 3.136, 26.627], [-19.324, -3.791, 26.627], [-24.443, -0.328, 26.627]]}, "structure_relaxed_by_DFT": {"cell_angstrom": [[-7.679, 5.195, 0.0], [-7.679, -5.195, 0.0], [0.0, 0.0, 32.127]], "elements": ["W", "W", "W", "W", "C", "C", "C", "C", "C", "C", "C", "C", "W", "W", "W", "W", "W", "W", "W", "W", "W", "W", "W", "W", "W", "W", "W", "W", "C", "C", "C", "C", "C", "C", "C", "C", "W", "W", "W", "W", "W", "W", "W", "W", "W", "W", "W", "W", "W", "W", "W", "W", "C", "C", "C", "C", "C", "C", "C", "C", "W", "W", "W", "W", "W", "W", "W", "W", "W", "W", "W", "W", "In", "In", "In", "In", "In", "In", "In", "In", "In", "In", "In", "In", "In", "In", "In", "In", "In", "In", "In", "In", "In", "In", "In", "In", "In", "In", "In", "In", "In", "In", "In", "In", "In", "In", "In", "In"], "positions_angstrom": [[-4.642, 2.018, 5.8], [-12.321, 2.018, 5.8], [-8.481, -4.616, 5.801], [-8.481, 0.579, 5.801], [-6.541, 1.214, 5.5], [-6.541, -3.981, 5.5], [-2.702, 1.382, 5.501], [-10.38, 1.382, 5.501], [-11.707, -1.305, 6.342], [-4.028, -1.305, 6.342], [-7.867, -1.293, 6.342], [-7.867, 3.902, 6.342], [-13.625, -0.465, 6.638], [-5.946, -0.465, 6.638], [-9.785, -2.133, 6.638], [-9.785, 3.062, 6.638], [-3.294, 0.368, 7.41], [-10.972, 0.368, 7.41], [-7.132, 2.228, 7.411], [-7.132, -2.967, 7.411], [-12.086, -2.178, 8.35], [-4.407, -2.178, 8.35], [-8.247, -0.42, 8.35], [-8.247, 4.775, 8.35], [-5.637, 0.405, 9.237], [-13.316, 0.405, 9.237], [-9.476, -3.002, 9.237], [-9.476, 2.193, 9.237], [-3.704, 1.272, 9.292], [-11.383, 1.272, 9.292], [-7.544, 1.325, 9.292], [-7.544, -3.87, 9.292], [-8.715, -1.299, 10.202], [-8.715, 3.896, 10.202], [-12.554, -1.299, 10.202], [-4.876, -1.299, 10.202], [-10.644, -0.422, 10.249], [-2.965, -0.422, 10.249], [-6.804, 3.019, 10.249], [-6.804, -2.176, 10.249], [-7.967, -4.779, 11.158], [-7.97, 0.422, 11.154], [-4.125, 2.178, 11.154], [-11.807, 2.176, 11.157], [-9.253, -2.154, 12.075], [-9.257, 3.043, 12.081], [-13.1, -0.445, 12.077], [-5.419, -0.445, 12.078], [-2.718, 0.387, 12.996], [-10.403, 0.376, 12.993], [-6.563, 2.226, 13.009], [-6.559, -2.988, 12.986], [-8.482, -3.909, 12.974], [-8.487, 1.296, 12.97], [-4.644, 1.312, 12.958], [-12.324, 1.298, 12.978], [-12.013, -1.257, 15.725], [-4.337, -1.206, 15.712], [-8.189, -1.391, 15.706], [-8.176, 3.817, 15.76], [-7.694, -0.501, 13.821], [-7.655, 4.716, 13.878], [-11.51, -2.1, 13.849], [-3.827, -2.112, 13.839], [-5.123, 0.447, 14.752], [-12.835, 0.417, 14.766], [-9.019, -3.021, 14.755], [-8.991, 2.148, 14.769], [-6.215, 3.019, 15.632], [-6.191, -2.081, 15.569], [-10.011, -0.472, 15.648], [-2.363, -0.5, 15.626], [-18.398, -0.812, 18.505], [-15.6, -2.091, 18.185], [-15.165, 0.799, 16.821], [-22.605, 0.527, 16.757], [-12.617, -0.605, 18.011], [-21.408, -1.779, 18.464], [-18.847, 1.945, 16.833], [-18.927, -3.215, 16.761], [-24.834, -0.35, 18.608], [-19.776, 1.831, 19.773], [-17.605, -0.123, 21.22], [-16.983, 2.962, 20.949], [-14.657, -1.862, 21.134], [-14.972, 0.895, 19.86], [-22.154, 0.137, 20.872], [-11.938, -0.373, 20.963], [-20.291, -2.515, 21.139], [-17.337, -3.323, 20.686], [-21.102, -0.495, 23.765], [-18.542, -2.227, 23.765], [-18.542, 1.237, 23.765], [-15.982, -3.959, 23.765], [-15.982, -0.495, 23.765], [-23.661, -2.227, 23.765], [-13.423, -2.227, 23.765], [-21.102, -3.959, 23.765], [-18.542, -5.69, 23.765], [-19.312, -0.327, 26.464], [-16.753, -2.059, 26.464], [-16.753, 1.405, 26.464], [-21.872, 1.405, 26.464], [-14.193, -0.327, 26.464], [-21.872, -2.059, 26.464], [-19.312, 3.136, 26.464], [-19.312, -3.79, 26.464], [-24.431, -0.327, 26.464]]}, "work_of_adhesion_is_capped": "The calculated work to part is larger than the metal's own work of cohesion, so the work of adhesion is the latter. The work to part is the interface's, and a margin of under about 0.1 J/m² doesn't settle which would break first.", "notes_on_the_results": {"warnings": ["The first layer's atoms have moved sideways against one another by 0.9 Å in rms, so that layer has turned or rearranged under the rest of the film, and the results are for that structure. In PET-MAD this placing takes 2.10 J/m² to part, against a median of 2.06 for all 16.", "The first layer has been pulled out of shape. For 1 of its 9 In, the nearest atom of the film's other layers is 4.24 Å away, against 3.21 Å as it was laid. Parting the film just behind that layer wasn't calculated.", "In every placing that PET-MAD tried, some atom left its layer, so this interface is not abrupt."]}, "run_times": ["search of a film's placings with PET-MAD (108 atoms): 112 s on 16 vCPUs (Intel Xeon).", "r²SCAN+rVV10 relaxation of a slab, 5 runs (36 to 108 atoms): 48 to 746 s each on 16 vCPUs (AMD EPYC, Intel Xeon)."]}